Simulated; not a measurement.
{"property": "binding energies and charge levels of a defect pair", "host": "In₀.₅Ga₀.₅As, with In and Ga in alternate (001) planes (the real alloy is mostly random)", "formula": "InGaAs2", "space_group": "P-4m2", "defect": "Zn on a site of Ga next to a vacancy of In", "symbol": "Zn_Ga–v_In", "method": "The defects' values and the gaps are calculated by DFT, and not measured. The main ones are the hybrid HSE06's, with r²SCAN's beside them where those were obtained. The program is the DFT code (and for some runs version 0.2.0), a plane-wave PAW code, at 420 eV, with one mean-value k-point in each supercell. In every functional the cell is held at r²SCAN's lattice, and the host's sites and the distances between them are r²SCAN's. At each charge r²SCAN relaxed many starts in the small cell (sites, bonds made or broken, spins and random moves), and the best of those in the main cell. HSE06 then relaxed the best few at the charges that might be stable, with further starts where a carrier might settle on one atom. In the main cell the lowest states' energies add r²SCAN's change from that k-point to a 2×2×2 mesh. Charged cells have Kumagai and Oba's correction (Phys. Rev. B 89, 195205), by our own code, with the static permittivity. Band edges are the perfect crystal's in the same functional, a hybrid's from a coarse mesh plus r²SCAN's change to a fine one, and they aren't shifted to the measured gap. As a check of the size, r²SCAN's lowest structures were relaxed again in the large cell. There is no spin–orbit coupling, dispersion term or vibrational energy. Each run's spin is collinear and fixed. Open shells with no net spin were tried only on dangling bonds in a covalent crystal, or where some moments had turned over by themselves. Holes on separate anions were mostly tried only with parallel spins, so their net spin is undecided.", "known_error": "Against 60 measured levels of pairs, most of them in Si and none a deep one in an oxide, this method's HSE06 missed by 0.09 eV on average and by at most 0.42, so close levels or spins may be in the wrong order, and 14 of the 60 came out metastable or at or beyond a band's edge. Against 18 measured binding energies HSE06 missed by 0.21 eV on average and by at most 0.74, nearly always binding too strongly. Other functionals' values weren't checked against measurements. Levels in wide-gap oxides and nitrides are probably less sure, since they move with the share of exact exchange. The large cell moved about 95% of r²SCAN's levels and bindings by 0.09 eV or less, though it tends to move a layered host's further. Searching 61 defects again, with three times the random moves, found a lower state in HSE06 for 5 of them, by 0.2 to 0.5 eV, and at 7 of 183 stable charges.", "definitions": "The two parts are nearest neighbours of their kinds of site, and an interstitial lies beside its partner or on an atom beside it. A binding energy is the separate parts' energy less the pair's, so it's positive where they attract. At a fixed charge the parts share it in the cheapest way that their counted states allow, which may leave a hole (h⁺) or an electron (e⁻) to the crystal. At a given Fermi level each has its own stable charge, and electrons come and go at that level. A neutral defect is the lowest of its neutral state and its charged ones with their carriers given to the crystal, at the band's edge or self-trapped. Each charge has the lowest sites, shape and spin that were found for it, so a level may join states on unlike sites. Levels are thermodynamic. Stable charges, structures and unlabelled values are HSE06's. A level at or just beyond an edge is of a localised state, and may lie inside the real gap, above all where HSE06's is too narrow. Another functional's values are for the same charges, from its own valence band, and may lie outside its own gap. They're left out where no such state was obtained in it, or its lowest isn't counted. A state isn't counted if a carrier has over 30% of its weight spread on the far half of the atoms, so shallow, hydrogen-like levels are missing, and such a donor or acceptor shows as charged across the gap. Nor is one in which the host breaks down at an extreme charge, by joining its anions with more holes than the parts bring or by further atoms leaving their sites, though most that have a milder charge's shape do count, as do most pairs with v_O at +2. Such states weren't searched in full. A state's energy is its cell's less the perfect cell's, with its electrons exchanged at the valence band's top and no reservoir for its atoms. Its nearest atoms are in Å from its middle. An atom's moment is the spin in its share of the cell, which can be a neighbour's dangling bond's. A small v is a vacancy.", "notes_with_values_in_HSE06_unless_they_name_another_method": ["Some of these results are doubtful; see the notes after them."], "band_gap_eV": {"HSE06": 0.63, "r2SCAN": 0.29}, "binding_energies": {"at_fixed_charge": [{"reaction": "Zn_Ga(-1) + v_In(0) + h⁺ → Zn_Ga–v_In(0)", "binding_eV": {"HSE06": 1.0}}], "by_fermi_level_in_HSE06": [{"fermi_level": "the valence band's top", "reaction": "Zn_Ga(-1) + v_In(0) → Zn_Ga–v_In(0) + e⁻", "binding_eV": {"HSE06": 1.0}}, {"fermi_level": "mid-gap", "reaction": "Zn_Ga(-1) + v_In(-1) → Zn_Ga–v_In(0) + 2 e⁻", "binding_eV": {"HSE06": 0.45}}, {"fermi_level": "the conduction band's bottom", "reaction": "Zn_Ga(-1) + v_In(-2) → Zn_Ga–v_In(0) + 3 e⁻", "binding_eV": {"HSE06": -0.35}}], "between_neutral_defects_in_HSE06": {"binding_eV": {"HSE06": 1.0}, "with_their_carriers_in_the_crystal": ["Zn_Ga(-1)"]}}, "stable_charges_in_HSE06": [0], "charge_transition_levels": [], "levels_at_or_just_beyond_an_edge_in_HSE06": [{"transition": "(0/-2)", "above_valence_band_eV": {"HSE06": 0.63}, "below_conduction_band_in_HSE06_eV": 0.0}], "parts_alone": {"Zn_Ga": {"stable_charges_in_HSE06": [-1], "charge_transition_levels": []}, "v_In": {"stable_charges_in_HSE06": [0, -1, -2], "charge_transition_levels": [{"transition": "(0/-1)", "above_valence_band_eV": {"HSE06": 0.07}, "below_conduction_band_in_HSE06_eV": 0.56}, {"transition": "(-1/-2)", "above_valence_band_eV": {"HSE06": 0.46, "r2SCAN": 0.32, "r2SCAN_in_the_large_cell": 0.33}, "below_conduction_band_in_HSE06_eV": 0.17}], "levels_at_or_just_beyond_an_edge_in_HSE06": [{"transition": "(-2/-3)", "above_valence_band_eV": {"HSE06": 0.65, "r2SCAN": 0.5, "r2SCAN_in_the_large_cell": 0.5}, "below_conduction_band_in_HSE06_eV": -0.02}]}}, "states": [{"method": "HSE06, with r²SCAN's change to the finer mesh in its energy", "charge": 2, "stable_for_fermi_levels_eV": null, "net_spin_μB": 0, "structure": "One As lies between the sites, with 2 As at 2.54 to 2.60 Å, 1 Ga at 2.71 Å and 1 Zn at 3.02 Å. One Zn lies 0.61 Å from a 4-fold site of Ga, with 4 As at 2.38 to 3.02 Å. A 4-fold site of In is empty, 2.12 Å from the As and 4.70 Å from the Zn. A 4-fold site of As is empty, 1.50 Å from the As and 3.07 Å from the Zn. The two empty sites are 2.62 Å apart. Those two atoms are 3.02 Å apart.", "energy_eV": {"HSE06": 6071.4}, "of_which_Kumagai_Oba_correction_eV": 0.118}, {"method": "HSE06, with r²SCAN's change to the finer mesh in its energy", "charge": 0, "stable_for_fermi_levels_eV": [0.0, 0.63], "net_spin_μB": 0, "structure": "One As lies between the sites, with 3 As at 2.52 to 3.23 Å and 1 Ga at 2.73 Å. One Zn lies 0.52 Å from a 4-fold site of Ga, with 3 As at 2.40 to 2.43 Å. A 4-fold site of As is empty, 1.83 Å from the As and 3.00 Å from the Zn. A 4-fold site of In is empty, 1.02 Å from the As and 4.60 Å from the Zn. The two empty sites are 2.62 Å apart. Those two atoms are 4.23 Å apart.", "energy_eV": {"HSE06": 6070.117}, "of_which_Kumagai_Oba_correction_eV": 0, "nearest_atoms": ["As 1.00 0.64 -0.67", "Zn -2.03 -0.94 1.82", "As -1.30 1.23 -2.86", "As 2.50 1.13 -2.66", "As 0.65 2.97 0.21", "As -3.74 -0.85 0.14", "Ga 2.65 -0.40 1.25", "As -1.57 -3.02 2.96", "As -1.53 1.15 2.97", "In 0.44 -3.31 -1.65"], "next_state_found": {"method": "HSE06, with r²SCAN's change to the finer mesh in its energy", "higher_by_eV": {"HSE06": 0.14}, "net_spin_μB": 0, "structure": "One Zn lies 0.51 Å from a 4-fold site of Ga, with 3 As at 2.41 to 2.42 Å. One As lies between the sites, with 3 As at 2.46 to 2.49 Å. A 4-fold site of As is empty, 2.99 Å from the Zn and 3.99 Å from the As. A 4-fold site of In is empty, 4.59 Å from the Zn and 1.37 Å from the As. The two empty sites are 2.62 Å apart. Those two atoms are 5.72 Å apart. Of the host's other atoms, these have drawn together: In–Ga from 4.17 to 2.97 Å."}}, {"method": "HSE06, with r²SCAN's change to the finer mesh in its energy", "charge": -1, "stable_for_fermi_levels_eV": null, "net_spin_μB": 1, "structure": "One As lies between the sites, with 2 As at 2.58 to 3.09 Å, 1 Ga at 2.61 Å and 1 In at 2.83 Å. One Zn lies 0.52 Å from a 4-fold site of Ga, with 3 As at 2.40 to 2.42 Å. A 4-fold site of As is empty, 1.41 Å from the As and 3.01 Å from the Zn. A 4-fold site of In is empty, 1.42 Å from the As and 4.59 Å from the Zn. The two empty sites are 2.62 Å apart. Those two atoms are 4.06 Å apart. Its largest moments, in μB, are 0.35 on As and 0.15 on As.", "energy_eV": {"HSE06": 6070.821}, "of_which_Kumagai_Oba_correction_eV": 0.158}, {"method": "HSE06, with r²SCAN's change to the finer mesh in its energy", "charge": -2, "stable_for_fermi_levels_eV": null, "net_spin_μB": 0, "structure": "One As lies between the sites, with 1 Ga at 2.58 Å, 2 As at 2.62 to 3.21 Å and 1 In at 2.70 Å. One Zn lies 0.50 Å from a 4-fold site of Ga, with 3 As at 2.41 to 2.44 Å. A 4-fold site of In is empty, 1.52 Å from the As and 4.55 Å from the Zn. A 4-fold site of As is empty, 1.29 Å from the As and 2.98 Å from the Zn. The two empty sites are 2.62 Å apart. Those two atoms are 3.95 Å apart.", "energy_eV": {"HSE06": 6071.371}, "of_which_Kumagai_Oba_correction_eV": 0.467}, {"method": "HSE06, with r²SCAN's change to the finer mesh in its energy", "charge": -3, "stable_for_fermi_levels_eV": null, "net_spin_μB": 1, "structure": "One Zn lies on a 4-fold site of Ga, with 4 As at 2.47 to 2.51 Å. A 4-fold site of In is empty, 4.14 Å from the Zn. Its largest moments, in μB, are 0.64 on As.", "energy_eV": {"HSE06": 6072.01}, "of_which_Kumagai_Oba_correction_eV": 0.938}, {"method": "HSE06, with r²SCAN's change to the finer mesh in its energy", "charge": -4, "stable_for_fermi_levels_eV": null, "net_spin_μB": 0, "structure": "One Zn lies on a 4-fold site of Ga, with 4 As at 2.46 to 2.54 Å. A 4-fold site of In is empty, 3.97 Å from the Zn.", "energy_eV": {"HSE06": 6073.086}, "of_which_Kumagai_Oba_correction_eV": 1.565}], "search": {"charges_tried": [-6, -5, -4, -3, -2, -1, 0, 1, 2], "r2SCAN_relaxations_in_the_small_cell": 424, "r2SCAN_relaxations_in_the_main_cell": 101, "HSE06_relaxations": 22}, "host_crystal": {"lattice": "relaxed in r²SCAN", "primitive_cell_Å": ["4.1527 0.0000 0.0000", "0.0000 4.1527 0.0000", "0.0000 0.0000 5.9236"], "atoms_Å": ["In 0.0000 0.0000 0.0000", "Ga 2.0764 2.0764 2.9618", "As 0.0000 2.0764 1.5987", "As 2.0764 0.0000 4.3249"], "static_permittivity_in_r2SCAN_xx_yy_zz": [13.7, 13.7, 13.3], "supercells": {"small": {"atoms": 64, "nearest_image_Å": 11.7}, "main": {"atoms": 216, "nearest_image_Å": 17.6, "matrix": [[3, -3, 0], [3, 3, 0], [0, 0, 3]], "k_point": [0.23, -0.23, -0.25]}, "large": {"atoms": 408, "nearest_image_Å": 24.2}}}, "notes_on_the_results": {"notes_with_values_in_HSE06_unless_they_name_another_method": ["Zn_Ga–v_In(0) is metastable: in r²SCAN the same atoms are 0.88 eV lower as another defect, which isn't counted and wasn't itself searched. There: One As lies on a 4-fold site of In, with 3 As at 2.49 to 2.54 Å. One Zn lies 0.50 Å from a 4-fold site of Ga, with 3 As at 2.39 to 2.41 Å. A 4-fold site of As is empty, 2.52 Å from the As and 2.99 Å from the Zn. Those two atoms are 4.52 Å apart. Of the host's other atoms, these have drawn together: In–Ga from 4.17 to 2.99 Å.", "Zn_Ga–v_In(0) has more of the host's atoms off their sites than at -4, so its further carriers may be held by the rearranged host as much as by the defect.", "Zn_Ga–v_In(-2) has another spin within 0.1 eV, so its spin is undecided.", "Zn_Ga–v_In(-2) has more of the host's atoms off their sites than at -4, so its further carriers may be held by the rearranged host as much as by the defect.", "In r²SCAN, at some Fermi levels, the atoms of v_In are lower as another defect of charge +1, which isn't counted. There: One As lies on a 4-fold site of In, with 3 As at 2.48 to 2.54 Å. A 4-fold site of As is empty, 2.52 Å from the As. Of the host's other atoms, these have drawn together: In–Ga from 4.17 to 3.00 Å."]}, "run_times": ["search of many r²SCAN relaxations, four at a time, in the small cell, 14 runs (63 to 64 atoms): 779 to 3,654 s each on 16 vCPUs (AMD EPYC).", "r²SCAN relaxation, in the main cell, 102 runs: 7 to 40 s each on one H100.", "HSE06 band edges, in the primitive cell (4 atoms): 13 s on 32 vCPUs (AMD EPYC).", "r²SCAN band edges, in the primitive cell, 2 runs (4 atoms): 5 to 14 s each on 32 vCPUs (AMD EPYC).", "HSE06 relaxation, in the main cell, 23 runs: 20 to 100 s each on one H100.", "r²SCAN single point, in the main cell on 2×2×2 k-points, 26 runs: 12 to 29 s each on one H100.", "r²SCAN single point, in the main cell, 11 runs: 6 to 9 s each on one H100.", "r²SCAN relaxation, in the large cell, 6 runs: 15 to 42 s each on one H100."]}